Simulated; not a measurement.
{"formula": "Mg6Rh", "space_group": "Cmcm", "property": "relaxed structure and formation energy", "method": {"name": "r²SCAN", "program": "dft", "known_error": "On alloys and other crystals with few anions or none in our tests, it missed measured formation enthalpies by 0.05 eV per atom and volumes by 1.5% on average. Its competing phases and elements may have used any of our builds. Put on one zero, their energies agreed within 0.13 meV per atom in nine of ten, but about one magnetic run in fifty ended in another state."}, "notes": ["A learned potential took the relaxation's first steps, and DFT finished it. No distortion of lower symmetry was looked for, except any that an order of spins or orbitals brings, so the crystal may be unstable against one.", "The hull is built from a list of measured and predicted phases of these elements, in the same method. Most of those were relaxed by a learned potential and then loosely by DFT, which in a few left the potential's cell as it was.", "In our tests the cohesive energies of 22 transition metals missed by 0.4 eV per atom on average, and a compound carries its elements' errors in proportion.", "The states at the Fermi level are averaged over about 0.1 eV.", "A label such as Mg1 counts that element's sites, in the structure's order.", "The formation energy is relative to hcp Mg and fcc Rh.", "Our list of phases has no other structure of this formula, so none was compared."], "structure": {"cell": {"a": 8.413, "b": 7.417, "c": 9.108}, "sites": [["Mg", "8e", 0.1729, 0, 0], ["Mg", "8f", 0, 0.3326, 0.0856], ["Mg", "8g", 0.1839, 0.7125, 0.25], ["Rh", "4c", 0, 0.0321, 0.25]], "relaxed_in": "r²SCAN", "before_relaxation": {"source": "a calculated one from the Alexandria database", "space_group": "Cmcm", "cell": {"a": 8.422, "b": 7.432, "c": 9.235}, "sites": [["Mg", "8e", 0.1734, 0, 0], ["Mg", "8f", 0, 0.3348, 0.0869], ["Mg", "8g", 0.1851, 0.7138, 0.25], ["Rh", "4c", 0, 0.0336, 0.25]]}}, "values": {"formation_energy_eV_per_atom": -0.195, "energy_above_hull_meV_per_atom": 38, "cohesive_energy_eV_per_atom": 2.44, "band_gap_eV": 0.0, "states_at_fermi_level_per_eV_per_atom": 0.43, "unenhanced_sommerfeld_coefficient_mJ_per_K2_per_mol_of_atoms": 1.01, "density_g_per_cm3": 2.91, "volume_Å3_per_atom": 20.3, "magnetic_order": "none", "dimensions_of_bonding": 3, "is_polar": false, "nearest_neighbours_Å": {"Mg–Rh": 2.69}, "neighbours": {"Mg1": "2 Rh at 2.71 Å and 9 Mg at 2.91 to 3.12 Å", "Mg2": "1 Rh at 2.69 Å and 12 Mg at 2.93 to 3.55 Å", "Mg3": "2 Rh at 2.83 and 2.98 Å and 11 Mg at 3.02 to 3.55 Å", "Rh": "10 Mg at 2.69 to 2.98 Å"}, "lowest_mixture_of_other_formulas": [{"formula": "Mg44Rh7", "space_group": "F-43m", "share_of_atoms": 0.971, "formation_energy_eV_per_atom": -0.228, "structure_is_from": "the Materials Project"}, {"formula": "Mg2Rh", "space_group": "I4/mmm", "share_of_atoms": 0.029, "formation_energy_eV_per_atom": -0.429, "structure_is_from": "the Materials Project"}], "energy_above_that_mixture_meV_per_atom": 38}, "notes_on_the_results": {"notes": ["The relaxed crystal is itself among the listed phases, one from Alexandria.", "No lower state came from starting with parallel or opposed spins."]}, "run_times": {"relaxation_and_ground_state": ["The learned potential PET-MAD, first guess at the structure, which DFT may not use (14 atoms): 14 s on 4 vCPUs (Intel Xeon).", "r²SCAN single point, 3 runs (14 atoms): from 12 s (144 k-points, light settings) to 16 s (32 k-points, spin-polarised) on 4 vCPUs (AMD EPYC), summing to 43 s.", "r²SCAN single point, 8 runs: from 8 s (14 atoms, 360 k-points) to 23 s (28 atoms, 64 k-points, spin-polarised, light settings) on 16 vCPUs (AMD EPYC), summing to 1.9 min.", "r²SCAN relaxation, 2 runs (14 atoms, 5 steps): 8 s (144 k-points) and 18 s (360 k-points) on 16 vCPUs (AMD EPYC).", "r²SCAN single point with band energies (14 atoms, 192 k-points, bands at 140 k-points): 14 s on 16 vCPUs (AMD EPYC).", "Together these used 44 vCPU-minutes."]}}